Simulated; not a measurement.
{"formula": "VOCl", "space_group": "Pmmn", "property": "the gap and the moments in a hybrid functional", "method": {"name": "a hybrid functional, starting from the crystal as relaxed in r²SCAN+U+rVV10 (U = 1 eV on V)", "program": "dft", "settings": {"hybrid": "r2SCAN0"}, "run_in": "r²SCAN0", "as_run": ["The DFT code calculated the crystal as relaxed in r²SCAN+U+rVV10, with no atom moved and in its magnetic order, in r²SCAN0, which has 25% exact exchange at every range, with the rest of exchange and correlation from r²SCAN."], "in_general": "Bands and any moments are made self-consistent in the hybrid from the ground state's magnetic order, with atoms held and without spin–orbit coupling. The less a crystal screens, the more exact exchange it needs. In our tests against 125 nonmagnetic solids' measured gaps, HSE06 was mostly nearer where PBE0 gave under 5 eV, which averaged 0.5 too wide. PBE0 was nearer above. Beyond 6.5 eV both fell short. The DFT code gives the levels and the moments, and our own scripts find the band edges among them."}, "values": {"band_gap_by_r²SCAN0_in_eV": 4.39}, "structure": {"origin_choice": 2, "cell": {"a": 3.31, "b": 3.753, "c": 7.917}, "sites": [["V", "2a", 0.25, 0.25, 0.1166], ["O", "2b", 0.25, 0.75, 0.0457], ["Cl", "2b", 0.25, 0.75, 0.6687]], "relaxed_in": "r²SCAN+U+rVV10 (U = 1 eV on V)", "starting_structure": "a measured one from the Crystallography Open Database"}, "notes_on_the_results": {"notes": ["The DFT code calculated the crystal as relaxed in r²SCAN+U+rVV10, with no atom moved and in its magnetic order, in r²SCAN0, which has 25% exact exchange at every range, with the rest of exchange and correlation from r²SCAN.", "Band gap (r²SCAN0): 4.39 eV, indirect. The least direct gap is 4.47 eV. That is in the zone of the magnetic cell, which is twice as large as the crystal's primitive cell and folds its bands. r²SCAN+U+rVV10's own gap is 1.56 eV, and its least direct gap is 1.62 eV.", "Moments in r²SCAN0: V 1.54 (1.51 before) μB, with a net moment of 0.00 μB per formula unit."]}, "run_times": {"this_calculation": ["r²SCAN0 single point with band energies (12 atoms, 40 k-points, bands at 8 k-points, spin-polarised): 26 s on 16 vCPUs (AMD EPYC)."]}}